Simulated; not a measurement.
{"formula": "Sr2O(OH)2", "space_group": "P-3m1", "property": "band gap", "method": {"name": "HSE06, without phonons or spin–orbit coupling, but for the values that name the coupling", "program": "dft", "known_error": "In our tests on crystals other than halides to which it gave 4 to 6 eV, HSE06 missed 14 measured band gaps by 0.4 eV on average, nearly always too narrow, and 28 edges of absorption by as much, either way."}, "values": {"band_gap_eV": 5.06, "gap_type": "direct", "valence_top_at": "Γ", "conduction_bottom_at": "Γ", "least_direct_gap_eV": 5.06, "band_gap_with_spin_orbit_eV": 5.04}, "structure": {"cell": {"a": 3.733, "c": 8.255}, "sites": [["Sr", "2d", "1/3", "2/3", 0.1781], ["O", "1a", 0, 0, 0], ["O", "2d", "1/3", "2/3", 0.6714], ["H", "2d", "1/3", "2/3", 0.5549]], "relaxed_in": "r²SCAN+rVV10", "starting_structure": "a calculated one, made by putting other elements into a structure from the Materials Project or the Crystallography Open Database and relaxing it with the learned potential PET-OMat"}, "ground_state": {"method": "r²SCAN+rVV10", "program": "dft", "energy_above_hull_meV_per_atom": 47, "band_gap_eV": 3.98, "magnetic_order": "none"}, "notes_on_the_results": {"notes": ["The gap with spin–orbit coupling is HSE06's, less the 0.02 eV that the coupling takes from the gap in r²SCAN on this structure."]}, "run_times": {"this_property": ["HSE06 single point with band energies (7 atoms, 75 k-points, bands at 6 k-points): 12 s on 16 vCPUs (Intel Xeon Platinum 8259CL).", "r²SCAN single point, 2 runs (7 atoms): 5 s (108 k-points) and 7 s (450 k-points) on 4 vCPUs (Intel Xeon).", "r²SCAN single point with band energies, 2 runs (7 atoms, 108 k-points): 5 s (bands at 4 k-points) and 8 s (bands at 99 k-points) on 4 vCPUs (Intel Xeon).", "r²SCAN+SOC single point with band energies (7 atoms, 108 k-points, with a search for the band edges over many further k-points): 6 s on 16 vCPUs (Intel Xeon).", "Together these used 6.5 vCPU-minutes.", "Of these, the runs added for a study of the band edges with spin–orbit coupling (methods run: r²SCAN, r²SCAN+SOC) used 3.3 vCPU-minutes.", "A calculation may also rest on runs that weren't added for it."]}}